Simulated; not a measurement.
{"formula": "Y2MgPd2", "space_group": "Immm", "property": "plasma frequency and Fermi velocity", "method": {"name": "r²SCAN", "program": "The DFT code and BoltzTraP2 26.3.1", "known_error": "In our tests on 28 metals, its plasma frequencies missed the measured ones by 13% in the median and were mostly too high, most of all in the magnets Fe and FeSn, at 1.7 and 2.6 times the measured."}, "notes": ["BoltzTraP2 interpolated the bands from 911 irreducible k-points. The sums over the Fermi surface are at 300 K, without spin–orbit coupling. The plasma frequency is Drude's, unscreened. All electrons are taken to have one mean free path λ, which isn't calculated. Correlations that make electrons heavier are left out."], "caution": "The crystal's structure or ground state is in some doubt; see the notes after the results.", "structure": {"cell": {"a": 4.462, "b": 5.869, "c": 8.356}, "sites": [["Y", "4i", 0, 0, 0.2965], ["Mg", "2b", 0, 0.5, 0.5], ["Pd", "4g", 0, 0.2684, 0]], "relaxed_in": "r²SCAN", "starting_structure": "a calculated one from the Alexandria database"}, "values": {"plasma_frequency_eV": 4.09, "rms_fermi_velocity_1e5_m_per_s": 4.82, "resistivity_times_mean_free_path_1e-16_ohm_m2": 15.0, "lowest_plasma_frequency_eV": 3.1, "highest_plasma_frequency_eV": 5.41, "resistivity_times_mean_free_path_along_best_axis_1e-16_ohm_m2": 9.41, "resistivity_times_mean_free_path_along_worst_axis_1e-16_ohm_m2": 24.8}, "ground_state": {"method": "r²SCAN", "program": "dft", "energy_above_hull_meV_per_atom": 36, "magnetic_order": "none"}, "notes_on_the_results": {"notes": ["The plasma frequency is 5.41 eV along a, 3.39 along c and 3.10 along b, with a root mean square of 4.09. On their own k-mesh, these sums have 0.60 states per eV and atom at the Fermi level.", "The resistivity times λ is 9.41 × 10⁻¹⁶ Ω m² along a, 18.7 along c and 24.8 along b, with a harmonic mean of 15.0.", "The remaining notes are on the crystal's structure and ground state.", "Another structure of this formula, one from the Materials Project in space group P4/mbm, lies 34 meV per atom below the crystal."]}, "run_times": {"this_property": ["r²SCAN single point with band energies, 4 runs (5 atoms, 576 k-points): from 9 s (bands at 298 k-points) to 35 s (bands at 320 k-points) on 4 vCPUs, summing to 91 s.", "r²SCAN single point with band energies (5 atoms, 576 k-points, bands at 911 k-points): 17 s on 16 vCPUs (Intel Xeon).", "BoltzTraP2, band interpolation and Boltzmann transport, 3 runs (5 atoms): from 4 s (5 bands, 136 irreducible k-points) to 7 s (6 bands, 911 irreducible k-points) on 4 vCPUs (AMD EPYC), summing to 16 s.", "Together these used 12 vCPU-minutes."]}}